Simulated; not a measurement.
{"material": "amorphous Hf₅₃Zr₄₇ oxide", "family": "amorphous high-κ oxides", "design": {"base": "Hf", "second": "Zr", "second_percent": 47, "third": null, "third_percent": 0, "fourth": null, "fourth_percent": 0, "nitrogen": 0}, "nominal_atomic_percent": {"Hf": 17.67, "O": 66.67, "Zr": 15.67}, "method": "One cell of this glass, which learned potentials quenched from the melt and DFT then relaxed. One cell's values scatter about the glass's. Springs kept the hot anions from pairing. So fast a quench leaves more disorder than a real glass has, and the composition may really crystallise or unmix. VASP then calculated the cells in r²SCAN+rVV10 at one k-point, without spin. A cell counts as relaxed if no force is over 0.15 eV/Å. A learned potential proposes how the ions follow a strain or a field, and directions in which it slides are pinned. That can leave one cell's modulus a fifth too high. The moduli are Voigt's averages, an upper bound. Neighbours are counted within 1.32 times the cation's usual distance to its three nearest anions, and their means are over the cations. The mean bond length averages each kind of bond's median. The formation energy is from the elements' crystals and molecules, whose runs had their own cutoff and k-meshes, with no correction. The electrons' responses are plain r²SCAN's. The spectrum is of independent electrons on a finer mesh, with the empty bands raised by HSE06's shift. Tauc's line is fitted where α is 30,000 to 200,000 per cm, and no gap is given where it ends well below the cells' lowest transitions. The index is at 633 nm, from ε∞ in a finite field, with that spectrum's dispersion.", "check_against_measurements": {"summary": "Against measurements on dense films and bulk glasses of oxides and oxynitrides, this method's mean error, and its root-mean-square error in a change, were: density 1% low and 5% (45 cases); Young's modulus 18% low and 21% (29 cases); index 1% high and 3% (34 cases); dielectric constant κ 3% low and 37% (76 cases); Tauc gap 13% low and 23% (31 cases, and 1 with no value). Over amorphous materials of all sorts, they were 1% high and 2% for 50 bond lengths, and 1% high and 13% for 53 coordination numbers. No formation energy or thermal conductivity was compared.", "properties": {"density": {"bar": "met", "least_change_taken_as_resolved": "12%"}, "Young's modulus": {"bar": "missed, with an error in a change of 21% (23% among films), against a bar of 11% and 64% for predicting no change", "least_change_taken_as_resolved": "26%"}, "refractive index": {"bar": "missed, with an error in a change of 4.1% among films, against a bar of 3.5% and 19% for predicting no change", "least_change_taken_as_resolved": "7%"}, "dielectric constant κ": {"bar": "missed, with an error in a change of 37% (45% among films), against a bar of 15% and 90% for predicting no change", "least_change_taken_as_resolved": "57%"}, "Tauc gap": {"bar": "missed, with an error in a change of 23%, against a bar of 9% and 39% for predicting no change", "least_change_taken_as_resolved": "26%"}, "mean bond length": {"bar": "missed, with an error in a change of 2.7% among films, against a bar of 2% and 22% for predicting no change", "least_change_taken_as_resolved": "4%"}, "mean coordination number": {"bar": "missed, with an error in a change of 13% (15% among films), against a bar of 10% and 69% for predicting no change", "least_change_taken_as_resolved": "17%"}}}, "known_limit": "In the comparison with measurements, five of nine films with much La or Zr had a calculated κ of 1.6 to 1.8 times the measured one, though two of LaLuO₃ had a third too little. So a rise in κ that comes from adding either may not be real.", "atoms_in_the_cell": {"Hf": 18, "O": 68, "Zr": 16}, "density_g_per_cm3": 7.678, "youngs_modulus_gpa": 143.307, "mean_coordination": 6.441, "mean_bond_length_angstrom": 2.109, "formation_energy_ev_per_atom": -3.704, "static_dielectric_constant": 22.764, "refractive_index": 2.152, "tauc_gap_ev": 5.122, "bulk_modulus_gpa": 149.304, "shear_modulus_gpa": 53.472, "electronic_dielectric_constant": 4.486, "hse06_gap_between_levels_at_gamma_ev": 5.097, "failures": [], "structure_from_the_learned_potential": {"cubic_cell_side_angstrom": 10.794, "positions_angstrom": {"Hf": [[8.045, 5.674, 1.871], [6.318, 7.601, 7.42], [3.054, 8.514, 7.291], [3.06, 9.354, 3.727], [5.857, 7.521, 0.344], [4.004, 5.771, 5.382], [2.376, 8.228, 0.302], [10.463, 3.415, 1.298], [0.587, 7.016, 5.541], [6.396, 7.579, 4.162], [3.601, 1.817, 5.596], [0.465, 0.148, 4.748], [0.706, 10.088, 8.673], [0.891, 3.592, 4.806], [8.942, 5.061, 6.923], [4.773, 4.93, 1.742], [6.217, 3.554, 4.661], [9.379, 8.653, 3.192]], "O": [[0.28, 7.075, 3.54], [6.567, 5.07, 0.486], [5.899, 6.811, 9.275], [4.283, 8.883, 0.475], [3.823, 5.926, 3.294], [9.759, 3.1, 7.594], [6.989, 5.656, 7.331], [5.046, 9.053, 3.837], [4.961, 4.244, 9.052], [5.136, 0.416, 5.649], [2.796, 7.671, 9.199], [7.742, 1.444, 7.969], [9.76, 9.08, 1.289], [1.238, 9.845, 10.748], [4.417, 1.717, 7.62], [1.912, 2.87, 6.526], [2.533, 7.961, 5.235], [9.371, 1.643, 0.78], [10.388, 1.994, 4.965], [1.987, 5.417, 4.883], [7.996, 7.135, 0.359], [8.908, 5.34, 8.94], [2.612, 3.516, 9.523], [4.453, 3.793, 5.727], [10.375, 8.997, 4.972], [7.592, 3.024, 10.098], [2.577, 10.229, 8.207], [7.831, 3.627, 5.939], [1.463, 6.375, 0.489], [0.573, 1.353, 8.937], [10.518, 4.99, 5.686], [9.633, 7.032, 6.684], [10.365, 8.012, 9.518], [7.839, 8.753, 8.329], [9.522, 10.629, 9.683], [4.798, 2.183, 3.83], [3.436, 1.092, 0.219], [5.697, 0.781, 9.658], [1.452, 10.386, 2.926], [2.218, 2.198, 4.028], [10.267, 0.018, 6.783], [7.502, 9.339, 3.459], [2.457, 10.709, 5.3], [5.046, 2.909, 0.881], [7.648, 10.591, 6.128], [6.62, 0.788, 1.824], [1.106, 1.918, 1.521], [9.878, 5.474, 0.993], [7.352, 1.745, 4.412], [5.095, 9.245, 7.819], [3.457, 6.195, 7.334], [10.548, 3.572, 10.093], [7.497, 8.043, 5.806], [6.425, 4.095, 2.729], [4.992, 7.518, 5.885], [2.936, 4.078, 1.851], [6.724, 9.365, 0.148], [9.857, 10.785, 3.211], [0.977, 8.478, 7.214], [1.12, 5.358, 8.583], [0.56, 4.282, 2.931], [4.105, 6.199, 0.293], [8.353, 6.868, 3.428], [6.056, 6.787, 2.21], [2.506, 7.987, 2.32], [6.019, 5.591, 4.719], [4.16, 0.129, 2.556], [8.663, 3.678, 2.171]], "Zr": [[1.822, 5.967, 2.651], [1.001, 3.218, 8.317], [3.202, 5.571, 9.213], [4.291, 2.344, 9.58], [10.559, 6.055, 9.951], [8.645, 8.891, 10.303], [9.229, 1.871, 9.387], [8.63, 1.677, 6.086], [0.04, 0.139, 1.398], [6.123, 0.168, 3.823], [9.043, 9.071, 6.689], [5.137, 10.706, 0.622], [7.138, 2.647, 1.264], [6.857, 4.895, 9.284], [5.961, 0.276, 7.573], [3.143, 2.044, 2.119]]}}, "structure_relaxed_by_dft": {"cubic_cell_side_angstrom": 10.76, "positions_angstrom": {"Hf": [[8.007, 5.64, 1.871], [6.306, 7.648, 7.404], [3.027, 8.5, 7.227], [3.121, 9.325, 3.695], [5.835, 7.49, 0.368], [3.979, 5.733, 5.402], [2.388, 8.207, 0.312], [10.436, 3.411, 1.293], [0.621, 6.966, 5.527], [6.399, 7.511, 4.159], [3.577, 1.834, 5.588], [0.543, 0.177, 4.652], [0.692, 10.063, 8.637], [0.859, 3.577, 4.794], [8.865, 5.061, 6.888], [4.764, 4.848, 1.704], [6.137, 3.54, 4.627], [9.503, 8.5, 3.165]], "O": [[0.306, 7.004, 3.509], [6.496, 5.177, 0.453], [5.866, 6.854, 9.234], [4.279, 8.873, 0.493], [3.834, 5.787, 3.297], [9.67, 3.092, 7.562], [6.938, 5.693, 7.307], [5.139, 9.12, 3.926], [4.88, 4.274, 9.062], [5.336, 0.716, 5.64], [2.813, 7.697, 9.172], [7.74, 1.283, 7.912], [9.788, 8.951, 1.26], [1.26, 9.812, 10.718], [4.284, 1.685, 7.668], [1.891, 2.87, 6.499], [2.564, 7.863, 5.185], [9.263, 1.686, 0.809], [10.322, 1.978, 4.945], [1.975, 5.359, 4.877], [7.994, 7.122, 0.346], [8.843, 5.33, 8.897], [2.542, 3.533, 9.502], [4.441, 3.78, 5.824], [10.44, 8.953, 4.948], [7.534, 3.031, 10.085], [2.544, 10.211, 8.174], [7.702, 3.606, 5.988], [1.466, 6.352, 0.414], [0.53, 1.369, 8.916], [10.428, 4.945, 5.632], [9.601, 7.007, 6.637], [10.282, 8.031, 9.388], [7.786, 8.907, 8.257], [9.555, 10.636, 9.877], [4.539, 2.422, 3.753], [3.385, 1.129, 0.254], [5.646, 0.801, 9.672], [1.437, 10.246, 2.906], [2.036, 1.977, 4.074], [10.284, 10.75, 6.833], [7.593, 9.152, 3.384], [2.56, 10.573, 5.314], [5.115, 2.864, 0.874], [7.833, 10.577, 5.712], [6.63, 0.7, 1.924], [1.03, 1.864, 1.548], [9.865, 5.474, 1.009], [7.399, 1.894, 4.219], [5.035, 9.274, 7.702], [3.364, 6.192, 7.31], [10.473, 3.572, 10.052], [7.482, 8.045, 5.79], [6.443, 4.104, 2.689], [4.992, 7.464, 5.874], [2.891, 4.042, 1.731], [6.694, 9.355, 0.177], [9.834, 10.704, 3.175], [0.983, 8.414, 7.167], [1.044, 5.371, 8.524], [0.597, 4.238, 2.918], [4.064, 6.214, 0.33], [8.37, 6.761, 3.456], [6.039, 6.771, 2.238], [2.566, 7.898, 2.321], [6.002, 5.545, 4.721], [4.043, 0.129, 2.535], [8.675, 3.689, 2.203]], "Zr": [[1.874, 5.902, 2.6], [0.96, 3.226, 8.287], [3.125, 5.6, 9.208], [4.221, 2.369, 9.618], [10.468, 6.072, 9.911], [8.583, 8.881, 10.264], [9.165, 1.873, 9.37], [8.608, 1.731, 6.02], [10.727, 0.109, 1.309], [6.528, 0.035, 3.963], [9.083, 9.038, 6.622], [5.102, 10.69, 0.708], [7.187, 2.551, 1.353], [6.783, 4.896, 9.245], [5.86, 0.346, 7.647], [3.066, 2.001, 2.172]]}}, "run_times": ["melt and quench on the learned potential PET-MAD-S 1.6 (with VASP's single points, to correct its pressure), 4 runs (102 atoms): 6,492 to 8,487 s each on 4 vCPUs (AMD EPYC, Intel Xeon).", "r²SCAN+rVV10 relaxation in VASP, 6 runs (102 atoms): 265 to 737 s each on 16 vCPUs (AMD EPYC, Intel Xeon).", "r²SCAN response to a field in VASP, 4 runs (102 atoms): 1,062 to 2,627 s each on 16 vCPUs (AMD EPYC, Intel Xeon).", "r²SCAN+rVV10 force constants in VASP, 4 runs (102 atoms): 461 to 598 s each on 16 vCPUs (Intel Xeon).", "r²SCAN+rVV10 elastic constants in VASP, 6 runs (102 atoms): 840 to 8,031 s each on 16 vCPUs (AMD EPYC, Intel Xeon).", "HSE06 levels in VASP, 4 runs (102 atoms): 199 to 221 s each on 16 vCPUs (AMD EPYC).", "r²SCAN optical spectrum in VASP, 4 runs (102 atoms): 927 to 1,144 s each on 16 vCPUs (AMD EPYC).", "melt and quench on the learned potential PET-MAD-S 1.6, 2 runs (102 atoms): 3,666 to 9,513 s each on 4 vCPUs (AMD EPYC, Intel Xeon)."]}